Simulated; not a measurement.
{"formula": "W2FePt", "space_group": "P4/mmm", "property": "electric field gradients and quadrupole couplings", "method": {"name": "r²SCAN", "program": "dft", "known_error": "These runs use the DFT code's usual PAW data, as the ground state did."}, "notes": ["The gradients are for atoms at rest. Vzz is the tensor's principal value of largest size.", "Spin–orbit coupling is left out, which can move the gradients at and beside W and Pt. In our tests it moved some heavy elements' by next to nothing, and Bi's in Bi₂Se₃ by over half.", "We haven't compared a gradient at W and Pt with measurement, so the known error doesn't cover it.", "The gradients are those of the magnetic state, whose order, uneven filling of the orbitals or slight distortion can give a site a gradient or an asymmetry that the structure's symmetry forbids. Where it makes a site's atoms differ, the largest is given.", "The remaining notes are on the crystal's structure and ground state.", "r²SCAN puts the magnetic metals Cr, Fe and Co too low in energy beside many of their compounds, so one that has been made can seem unstable, most of all where that element is among its competing phases.", "r²SCAN can give a metal moments that are too large, or that the real one lacks, and can choose the wrong order."], "caution": "Some of these results are doubtful; see the notes after them.", "values": {"sites": {"W": {"Vzz_1e21_V_per_m2": -4.29, "asymmetry": 0.08}, "Fe": {"Vzz_1e21_V_per_m2": -9.46, "asymmetry": 0.0}, "Pt": {"Vzz_1e21_V_per_m2": -19.1, "asymmetry": 0.0, "Vzz_axis": "along c"}}}, "structure": {"cell": {"a": 3.775, "c": 4.087}, "sites": [["W", "2e", 0, 0.5, 0.5], ["Fe", "1a", 0, 0, 0], ["Pt", "1c", 0.5, 0.5, 0]], "relaxed_in": "r²SCAN", "starting_structure": "a calculated one from the Alexandria database"}, "ground_state": {"method": "r²SCAN", "program": "dft", "energy_above_hull_meV_per_atom": 190, "magnetic_order": "antiferromagnetic"}, "notes_on_the_results": {"notes": ["By Löwdin's projections in the DFT code, Pt's d orbitals hold 8.83 electrons, and dxy + dx²−y² − (dxz + dyz)/2 − dz² is +0.03, with z along the axis of Vzz. These counts move charge from anions to cations, so they compare only between sites with like neighbours, and to about 0.03 electron. A positive imbalance makes Vzz more positive, but uneven p orbitals, which aren't counted, often outweigh it.", "The gradient at Pt is what is left of large parts that cancel.", "At W and Fe, a coarser mesh of k-points may change the gradient by up to a quarter, or by 0.04 × 10²¹ V/m² where it is small.", "The remaining notes are on the crystal's structure and ground state.", "Against the structure on which the magnetic orders were first compared, the lowest one's relaxation strains the crystal by up to 2.5%."]}, "run_times": {"this_property": ["r²SCAN single point with electric field gradients, 3 runs (8 atoms, 3,150 k-points, spin-polarised): 60 to 93 s each on 16 vCPUs (Intel Xeon), summing to 3.8 min.", "r²SCAN search for the lowest filling of the orbitals with electric field gradients (8 atoms, 3,150 k-points, spin-polarised): 82 s on 16 vCPUs (Intel Xeon).", "r²SCAN single point with electric field gradients on a coarser k-mesh as a check (8 atoms, 1,568 k-points, spin-polarised): 89 s on 4 vCPUs (Intel Xeon).", "r²SCAN single point (8 atoms, 726 k-points, spin-polarised): 42 s on 4 vCPUs (AMD EPYC).", "Together these used 91 vCPU-minutes."]}}